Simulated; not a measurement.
{"formula": "Cs3RbK4I8", "space_group": "R-3m", "property": "relaxed structure and formation energy", "method": {"name": "r²SCAN+rVV10", "program": "our DFT code"}, "notes": ["A learned potential took the relaxation's first steps, and DFT finished it. No distortion of lower symmetry was looked for, except any that an order of spins or orbitals brings, so the crystal may be unstable against one.", "The values with spin–orbit coupling rest on a further run, with no atom moved. All the others leave it out. In our tests on six compounds, our DFT code and VASP differed by 0.01 eV per atom on average in the coupling's effect on the formation energy.", "The hull is built from a list of measured and predicted phases of these elements, in the same method. Most of those were relaxed by a learned potential and then loosely by DFT, which in a few left the potential's cell as it was.", "A label such as K1 counts that element's sites, in the structure's order.", "The formation energy is relative to bcc Cs, bcc Rb, bcc K and solid I₂.", "Our list of phases has no other structure of this formula, so none was compared.", "The gap of a halide in r²SCAN+rVV10 is typically 25 to 35% too narrow, by our tests.", "With spin–orbit coupling a gap in r²SCAN+rVV10 is usually too narrow, so it needn't be nearer the real one than the gap without."], "caution": "Some of these results are doubtful; see the notes after them.", "structure": {"cell": {"a": 10.264, "c": 25.515}, "sites": [["Cs", "9d", 0.5, 0, 0.5], ["Rb", "3b", 0, 0, 0.5], ["K", "3a", 0, 0, 0], ["K", "9e", 0.5, 0, 0], ["I", "6c", 0, 0, 0.259], ["I", "18h", 0.1634, 0.8366, 0.5905]], "relaxed_in": "r²SCAN+rVV10", "before_relaxation": {"source": "a calculated one from the Alexandria database", "space_group": "R-3m", "cell": {"a": 10.53, "c": 25.908}, "sites": [["Cs", "9d", 0.5, 0, 0.5], ["Rb", "3b", 0, 0, 0.5], ["K", "3a", 0, 0, 0], ["K", "9e", 0.5, 0, 0], ["I", "6c", 0, 0, 0.2584], ["I", "18h", 0.1638, 0.8362, 0.5898]]}}, "values": {"formation_energy_eV_per_atom": -1.713, "energy_above_hull_meV_per_atom": 23, "cohesive_energy_eV_per_atom": 2.87, "band_gap_eV": 4.42, "density_g_per_cm3": 3.54, "volume_Å3_per_atom": 48.5, "magnetic_order": "none", "formation_energy_with_spin_orbit_eV_per_atom": -1.7, "band_gap_with_spin_orbit_eV": 4.11, "dimensions_of_bonding": 3, "is_polar": false, "nearest_neighbours_Å": {"K–I": 3.52, "Rb–I": 3.71, "Cs–I": 3.78}, "neighbours": {"Cs": "6 I (4 at 3.78 and 2 at 3.79 Å) [CsI₆ octahedron, angles 85 to 95°]", "Rb": "6 I at 3.71 Å [RbI₆ octahedron, angles 85 to 95°]", "K1": "6 I at 3.59 Å [KI₆ octahedron, angles 86 to 94°]", "K2": "6 I at 3.52 Å [KI₆ octahedron, angles 86 to 94°]", "I1": "3 K at 3.52 Å and 3 Cs at 3.79 Å", "I2": "3 K (2 at 3.52 and 1 at 3.59 Å), 1 Rb at 3.71 Å and 2 Cs at 3.78 Å"}, "lowest_mixture_of_other_formulas": [{"formula": "KI", "space_group": "Fm-3m", "share_of_atoms": 0.5, "formation_energy_eV_per_atom": -1.693, "structure_is_from": "the Materials Project"}, {"formula": "CsI", "space_group": "Pm-3m", "share_of_atoms": 0.375, "formation_energy_eV_per_atom": -1.802, "structure_is_from": "the Materials Project"}, {"formula": "RbI", "space_group": "Fm-3m", "share_of_atoms": 0.125, "formation_energy_eV_per_atom": -1.71, "structure_is_from": "the Materials Project"}], "energy_above_that_mixture_meV_per_atom": 23}, "notes_on_the_results": {"notes": ["No moments survive from a start with parallel spins.", "Whether the band gap is direct is left open, since the calculated cell is nearly 4 copies of a smaller one, whose bands it folds together."], "on_the_method": {"known_error": "On compounds with a large volume per atom in our tests, it missed measured formation enthalpies by 0.06 eV per atom and volumes by 1.7% on average. Its competing phases and elements may have used any of our builds. Put on one zero, their energies agreed within 0.13 meV per atom in nine of ten, but about one magnetic run in fifty ended in another state."}}, "run_times": {"relaxation_and_ground_state": ["The learned potential PET-MAD, first guess at the structure, which DFT may not use (16 atoms): 11 s on 4 vCPUs (Intel Xeon).", "Our DFT code, r²SCAN+rVV10 single point, 2 runs (16 atoms): 17 s (2×2×2 k-mesh) and 36 s (16 k-points, spin-polarised) on 4 vCPUs (Intel Xeon).", "Our DFT code, r²SCAN+rVV10 relaxation, 2 runs (16 atoms): 14 s (16 k-points, 5 steps) and 19 s (4×4×4 k-mesh, 2 steps) on 16 vCPUs (Intel Xeon).", "Our DFT code, r²SCAN+rVV10 single point with band energies (16 atoms, 16 k-points, bands at 13 k-points): 13 s on 16 vCPUs (Intel Xeon).", "Our DFT code, r²SCAN+rVV10 single point with band energies (16 atoms, 16 k-points, bands at 3 k-points): 22 s on 4 vCPUs (Intel Xeon).", "Our DFT code, r²SCAN+rVV10+SOC single point with band energies, 2 runs (16 atoms, 2×2×2 k-mesh): 16 s (with a search for the band edges over many further k-points) and 22 s (bands at 7 k-points) on 16 vCPUs.", "Together these used 28 vCPU-minutes."]}}